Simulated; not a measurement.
{"material": "anatase TiO₂ with 2 In for Ti and 2 interstitial H in 8 formula units, in the lowest arrangement found, stress-free", "wanted": "its permittivity, soft modes and gap, as a capacitor's dielectric", "series": ["anatase TiO₂ with 2 M for Ti and 2 interstitial H in 8 formula units, in the lowest arrangement found, stress-free: M changes", "anatase TiO₂ with 2 In for Ti in 8 formula units, made neutral, in the lowest arrangement found, stress-free: what makes it neutral changes", "anatase TiO₂ with n times 1 In for Ti and 1 interstitial H, in the lowest arrangement found, stress-free: the share changes"], "method": "Plane-wave PAW DFT in VASP 6.6.1 (a patched build, r10), at 0 K and without spin, in a neutral periodic cell, Ti₆In₂H₂O₁₆. It has a cutoff of 600 eV, mostly the GW potentials, a correction for Pulay stress, and 8 k-points, moved a quarter of a step off Γ. The learned potential PET-MAD relaxed all 266 distinct arrangements of the added and missing atoms. It then searched for distortions from 222 shaken starts, and PBEsol relaxed its lowest 6 minima and went on from the lowest. The arrangements had two searches, of which the second and longer favoured symmetric ones, and replaced the first only if PBEsol put it 3 meV per formula unit lower. Each functional relaxed the atoms and the lattice itself, and went on downhill wherever a vibration at Γ was unstable, alone or with a strain, whose stiffness was taken from the learned potential. So only distortions with this cell's period were tried. Force constants are by central differences: along all 75 directions in PBEsol, and along the soft and polar ones (20 in r²SCAN+rVV10 and 21 in the LDA) in the others, with PBEsol's between the rest. Optical permittivities and Born charges are by perturbation theory, which VASP doesn't have for meta-GGAs. So each permittivity that is labelled r²SCAN+rVV10 has that functional's structure and forces, but PBEsol's optical part and Born charges on that structure. For fields of 1 MV/cm, the atoms are relaxed at fixed strain under the field's forces on their zero-field Born charges, with the symmetry that the field leaves. Gaps are on a finer mesh through Γ. A hybrid's is for the r²SCAN+rVV10 structure, as PBEsol's gap there plus the hybrid's change from it on a coarse mesh. The dielectric-dependent hybrid is PBE0 with its share of exact exchange set to 1 over PBEsol's mean optical permittivity there.", "definitions": "Permittivities are relative and at fixed strain, for one domain with classical ions at 0 K, and have no part from moving walls, hopping defects or carriers. a, b and c are the conventional axes of the ideal anatase structure, as this cell deforms them. Where it shears them, values along a, b and c are along the three perpendicular directions that lie nearest to them. A mean is a third of the trace. A numerical range is for every force constant being 0.1 eV/Å² stiffer or softer, and a permittivity is given as over a value where a direction that carries a dipole is too flat to resolve. The permittivity between two fields is the change in electric displacement over the change in field, each applied to the relaxed cell. An axis's soft mode is the lowest transverse vibration that gives at least a tenth of the ions' permittivity along it, or else the one that gives most. Where several give about a tenth, a slight change in the forces can change which that is. A negative frequency is an imaginary one. A polar distortion is one that allows a polarisation which the ions on their ideal sites wouldn't, and may be only a dopant's off-centring. Shifts are from the nearest ideal sites, less the anions' mean shift. Their polarisation has no part from the electrons, and includes that of the atoms that move around a dopant or vacancy, which isn't ferroelectricity. Space groups hold within 0.012 Å, and coordinations are Hoppe's effective ones. A cell's framework is the bonds of the cations on Ti's sites, up to 1.3 times each one's mean length. The cell counts as its phase while it keeps most of the ideal framework's bonds, gains few others, and keeps roughly its shape, so it may be tilted, distorted, or rebuilt around a dopant.", "known_errors": ["Against measurements, where the first method is judged by marks that were set beforehand. In these checks alone, a cell with any polar distortion counts as having a 1/ε of 0, since none of the measured crystals is ferroelectric.", "1/ε of rutile, anatase, SnO₂ and GeO₂ at room temperature, in r²SCAN+rVV10, PBEsol and the LDA: 7 values are off by a mean 27%, 31% and 21%, or with signs −23%, −31% and −19% (mark 20%). That misses.", "1/ε of rutile, titanates and BaZrO₃ under 50 K, in r²SCAN+rVV10, PBEsol and the LDA: 6 values are off by a mean 32%, 49% and 31%, or with signs −27%, −49% and −2.7% (mark 20%). That misses.", "1/ε between undoped oxides or their axes, in r²SCAN+rVV10, PBEsol and the LDA: 20 changes are off by 23%, 24% and 26% of their mean size (mark 50%); the sign is right in 20, 20 and 20 of 20 (mark 80%). That passes. Scored again afterwards, with each polar cell's own permittivity: 20 changes are off by 24%, 26% and 26% of their mean size; the sign is right in 20, 19 and 20 of 20.", "1/ε with doping or alloying, in rutile, perovskites and MgO, where Al in rutile has only a sign, in r²SCAN+rVV10, PBEsol and the LDA: 7 changes are off by 132%, 122% and 136% of their mean size (mark 50%); the sign is right in 8, 5 and 7 of 10 (mark 80%). That misses. Scored again afterwards, with each polar cell's own permittivity: 7 changes are off by 62%, 72% and 63% of their mean size; the sign is right in 8, 6 and 7 of 10.", "SrTiO₃'s permittivity between ±1 MV/cm at room temperature, from a fit that is probably extrapolated, and which of two directions in rutile a field lowers more, in r²SCAN+rVV10, PBEsol and the LDA: 1 value is off by 39%, 54% and 17%, or with signs 39%, 54% and 17% (mark 30%); the sign is right in 1, 1 and 1 of 1 (mark 100%). That misses.", "Undoped oxides' soft modes at room temperature, in r²SCAN+rVV10, PBEsol and the LDA: 11 values are off by a mean 17%, 27% and 15%, or with signs −14%, −27% and −9% (mark 15%). That misses.", "Undoped oxides' lattice constants at room temperature, in r²SCAN+rVV10, PBEsol and the LDA: 12 values are off by a mean 0.2%, 0.3% and 1.2%, or with signs −0.2%, −0.3% and −1.2% (mark 0.5%). That passes.", "Undoped oxides' optical permittivity, which for the first method is PBEsol's on its structure, in r²SCAN+rVV10, PBEsol and the LDA: 7 values are off by a mean 15%, 16% and 15%, or with signs 15%, 16% and 15% (mark 10%). That misses.", "Undoped oxides' gaps, mostly optical ones, in HSE06, the dielectric-dependent hybrid, r²SCAN+rVV10, PBEsol and the LDA: 18 values are off by a mean 8%, 6%, 29%, 42% and 40%, or with signs −2.6%, 3.0%, −29%, −42% and −40% (mark 10%); 11 changes are off by 38%, 20%, 38%, 48% and 43% of their mean size (mark 50%); the sign is right in 10, 11, 10, 9 and 10 of 11 (mark 80%). That passes.", "A ferroelectric cell's permittivity is that of one frozen domain. So a dopant or strain that makes it more polar can lower it here, and yet raise it at room temperature, by bringing the Curie point nearer. No such permittivity has a check against measurements.", "A finer k-mesh moved a soft mode's force constant by up to 0.1 eV/Å² in rutile, anatase and SrTiO₃, which is about 3% of a permittivity of 100, and 30% of one of 1,000. Equivalent axes can differ by as much. Four cases were repeated whole on finer meshes, which moved their gaps by under 1%.", "In the first 63 repeats in Quantum ESPRESSO, with other potentials, PBEsol's 1/ε differed by a median 3%. Soft crystals differed more: KTaO₃'s permittivity was about 330 here and 2,500 there, and BaO's 109 and 75.", "A doped cell is one arrangement, and not an average over them. So the arrangement, and the cell's shape, can decide the sign of a change, and of a trend with the share.", "The learned potential slightly favours polar forms. Of the first 135 cells that were searched again from another seed, two ended lower, by 1 and 4 meV per formula unit. "], "static_permittivity_along_a_b_c": {"r²SCAN+rVV10": [63.6, 30.4, 21.3], "PBEsol": [70.7, 32.3, 21.6]}, "mean_static_permittivity": {"r²SCAN+rVV10": 38.4, "PBEsol": 41.5}, "principal_static_permittivities": {"r²SCAN+rVV10": [20.8, 30.4, 64.1], "PBEsol": [21.5, 32.3, 70.8]}, "optical_permittivity_along_a_b_c": {"PBEsol on the r²SCAN+rVV10 structure": [5.91, 5.64, 5.29], "PBEsol": [5.94, 5.64, 5.29]}, "along a (the most polarisable axis in PBEsol)": {"static_permittivity's_numerical_range": {"r²SCAN+rVV10": [60.9, 67.0], "PBEsol": [67.2, 75.4]}, "permittivity_between_fields_of_±1_MV_per_cm": {"r²SCAN+rVV10": 63.7, "PBEsol": 66.7}, "polarisation_gained_in_each_field_uC_per_cm2": {"r²SCAN+rVV10": [5.75, 5.35], "PBEsol": [5.73, 5.9]}, "energy_stored_in_each_field_J_per_cm3": {"r²SCAN+rVV10": [2.89, 2.61], "PBEsol": [2.77, 2.84]}}, "soft_mode_along_a_b_c_per_cm": {"r²SCAN+rVV10": [118, 257, 210], "PBEsol": [60, 148, 203]}, "its_share_of_the_ions'_permittivity": {"r²SCAN+rVV10": [0.45, 0.28, 0.18], "PBEsol": [0.12, 0.12, 0.17]}, "the_cell's_lowest_and_highest_optical_vibration_per_cm": {"PBEsol": [60, 2706]}, "gap_eV": {"r²SCAN+rVV10": 2.51, "PBEsol": 2.14, "HSE06": 3.67, "dielectric-dependent hybrid": 3.74}, "dielectric-dependent_hybrid's_share_of_exact_exchange": 0.178, "space_group": {"r²SCAN+rVV10": "P1, whose arrangement is itself polar", "PBEsol": "P1, whose arrangement is itself polar", "LDA": "P1, whose arrangement is itself polar"}, "a_b_c_A": {"r²SCAN+rVV10": [3.799, 3.781, 10.196], "PBEsol": [3.783, 3.775, 10.265]}, "angles_deg": {"r²SCAN+rVV10": [90.2, 91.3, 90.1], "PBEsol": [90.2, 91.3, 90.1]}, "volume_per_formula_unit_A3": {"r²SCAN+rVV10": 36.61, "PBEsol": 36.64}, "mean_polar_shift_of_Ti_along_a_b_c_A": {"r²SCAN+rVV10": [0.035, -0.014, -0.037], "PBEsol": [0.036, -0.014, -0.037]}, "what_explains_them_in_r²SCAN+rVV10": {"by_element": {"Ti": {"mean_bond_A": 1.938, "shortest_bond_A": 1.839, "coordination": 5.6, "largest_shift_A": 0.32, "mean_PBEsol_born_charge_along_a_b_c_e": [6.13, 5.82, 4.96]}, "In": {"mean_bond_A": 2.14, "shortest_bond_A": 2.047, "coordination": 5.8, "largest_shift_A": 0.14, "mean_PBEsol_born_charge_along_a_b_c_e": [3.49, 3.75, 3.93]}, "O": {"largest_shift_A": 0.98, "mean_PBEsol_born_charge_along_a_b_c_e": [-2.86, -2.77, -2.4]}, "H": {"mean_bond_A": 0.996, "shortest_bond_A": 0.996, "coordination": 1.0, "largest_shift_A": 0.87, "mean_PBEsol_born_charge_along_a_b_c_e": [0.96, 0.96, 0.37]}}, "framework's_bonds": {"ideal": 48, "lost": 1, "new": 0}, "valence_edge": {"over_the_mean_potential_at_the_oxygen_cores_eV": 122.53, "elements'_shares": {"O": 0.97}}, "conduction_edge": {"over_the_mean_potential_at_the_oxygen_cores_eV": 125.05, "elements'_shares": {"Ti": 0.98}}}, "changes": {"from": "anatase TiO₂, stress-free", "1000 over the mean static permittivity": {"r²SCAN+rVV10": 5.0, "PBEsol": 4.8, "methods_agree_on_the_sign": "yes"}, "the permittivity between fields of ±1 MV/cm along the most polarisable axis": {"r²SCAN+rVV10": 6.4, "PBEsol": 4.1, "methods_agree_on_the_sign": "no"}, "the gap, in eV": {"r²SCAN+rVV10": -0.04, "PBEsol": 0.0, "HSE06": -0.02, "dielectric-dependent hybrid": 0.24, "methods_agree_on_the_sign": "no"}}, "r²SCAN+rVV10_structure": {"cell_A": [[3.795, 3.778, -0.053], [3.802, -3.785, -0.037], [0.11, 0.021, -10.196]], "fractional_positions": {"Ti": "0.0102 0.5215 0.5303; 0.2526 0.2593 0.2409; 0.9938 0.0035 0.9900; 0.2657 0.7697 0.7591; 0.7536 0.2624 0.7616; 0.4911 0.5080 0.9936", "In": "0.5084 0.0310 0.5025; 0.7398 0.7381 0.2482", "O": "0.9090 0.3778 0.2461; 0.0100 0.5136 0.7200; 0.0030 0.0121 0.8045; 0.5352 0.0688 0.2896; 0.2594 0.2417 0.0428; 0.2295 0.3122 0.4360; 0.5046 0.0182 0.7307; 0.0827 0.9258 0.2004; 0.2558 0.7675 0.5678; 0.2402 0.7478 0.9534; 0.5065 0.5130 0.8036; 0.7713 0.2689 0.5718; 0.7394 0.7682 0.0359; 0.7880 0.7375 0.4529; 0.7576 0.2679 0.9614; 0.4084 0.5554 0.1940", "H": "0.2123 0.7919 0.1958; 0.7719 0.2582 0.2670"}}, "run_times": ["a search with the learned potential PET-MAD (26 atoms): 230 s on 16 vCPUs (AMD EPYC).", "a search with the learned potential PET-MAD (26 atoms): 312 s on 32 vCPUs (AMD EPYC).", "PBEsol relaxation in VASP, 7 runs (26 atoms): 197 to 444 s each on 16 vCPUs (AMD EPYC, Intel Xeon).", "PBEsol forces on displaced atoms in VASP, 7 runs (26 atoms): 1,072 to 1,409 s each on 16 vCPUs (AMD EPYC, Intel Xeon).", "r²SCAN+rVV10 relaxation in VASP, 2 runs (26 atoms): 675 to 1,329 s each on 16 vCPUs (AMD EPYC, Intel Xeon).", "PBEsol permittivity and Born charges by perturbation theory in VASP, 2 runs (26 atoms): 814 to 989 s each on 16 vCPUs (AMD EPYC).", "r²SCAN+rVV10 forces on displaced atoms in VASP, 8 runs (26 atoms): 652 to 1,445 s each on 16 vCPUs (AMD EPYC, Intel Xeon).", "r²SCAN+rVV10 relaxation under constant forces in VASP, 2 runs (26 atoms): 1,084 to 1,263 s each on 16 vCPUs (AMD EPYC).", "r²SCAN+rVV10 levels on a fine mesh in VASP (26 atoms): 828 s on 16 vCPUs (AMD EPYC).", "PBEsol relaxation under constant forces in VASP, 2 runs (26 atoms): 316 to 337 s each on 16 vCPUs (AMD EPYC, Intel Xeon).", "PBEsol levels on a fine mesh in VASP, 2 runs (26 atoms): 276 to 383 s each on 16 vCPUs (AMD EPYC).", "LDA relaxation in VASP (26 atoms): 253 s on 16 vCPUs (AMD EPYC).", "LDA forces on displaced atoms in VASP, 6 runs (26 atoms): 98 to 752 s each on 16 vCPUs (AMD EPYC, Intel Xeon).", "LDA permittivity and Born charges by perturbation theory in VASP (26 atoms): 739 s on 16 vCPUs (AMD EPYC).", "LDA relaxation under constant forces in VASP, 2 runs (26 atoms): 195 to 215 s each on 16 vCPUs (AMD EPYC).", "LDA levels on a fine mesh in VASP (26 atoms): 281 s on 16 vCPUs (AMD EPYC).", "HSE06 single point in VASP (26 atoms): 850 s on 32 vCPUs (AMD EPYC).", "dielectric-dependent hybrid single point in VASP (26 atoms): 650 s on 32 vCPUs (AMD EPYC)."]}